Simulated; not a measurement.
{"formula": "Hf3Ge2", "space_group": "P4/mbm", "property": "relaxed structure and ground state", "method": {"name": "r²SCAN0", "program": "dft", "in_general": "The crystal is relaxed with density functional theory in a plane-wave PAW code, using r²SCAN0, a hybrid of r²SCAN with a quarter of exact exchange, with spin. DFT starts from a learned potential's guess (PET-MAD or PET-OMat) where that lies near the starting structure, and from the starting structure too where the guess goes far. A few collinear magnetic orders are tried wherever a moment survives, and the relaxation keeps the starting symmetry unless such an order lowers it. All this is at 0 K, for perfectly ordered crystals, without zero-point energy, spin–orbit coupling, a Hubbard U or long-range dispersion forces. Here r²SCAN relaxes each crystal first and searches its magnetic orders. r²SCAN0 then relaxes it again on a coarser k-mesh, and its energy is corrected to the usual mesh by the change that r²SCAN shows between the two. In HSE06, where we tested it, that leaves an error of about 2 meV per atom in an insulator, and up to 20 in a metal. Where both functionals give a crystal no moments and a gap of over 0.15 eV, and r²SCAN shows that the coarser mesh displaces its structure, that is corrected in the same way."}, "notes": ["r²SCAN0 began from r²SCAN's result, and ran on a coarser k-mesh. Its energy is corrected to the usual mesh by the change that r²SCAN shows between the two, which in a metal leaves it uncertain by 5 to 20 meV per atom."], "values": {"volume_Å3_per_atom": 18.69, "density_g_per_cm3": 12.1, "formation_energy_eV_per_atom": -0.821, "band_gap_eV": 0.0, "magnetic_order": "none"}, "structure": {"cell": {"a": 7.1, "c": 3.707}, "sites": [["Hf", "2a", 0, 0, 0], ["Hf", "4h", 0.1695, 0.6695, 0.5], ["Ge", "4g", 0.369, 0.869, 0]], "relaxed_in": "r²SCAN0", "starting_structure": "a calculated one from the Materials Project", "before_relaxation": {"space_group": "P4/mbm", "cell": {"a": 7.1, "c": 3.701}, "sites": [["Hf", "2a", 0, 0, 0], ["Hf", "4h", 0.17, 0.67, 0.5], ["Ge", "4g", 0.3695, 0.8695, 0]]}}, "notes_on_the_results": {"notes": ["Relaxed Hf₃Ge₂: space group P4/mbm, 10 atoms in the primitive cell, 18.69 Å³ per atom, 12.10 g/cm³", "Neighbours: Hf1 has 4 Ge at 2.78 Å and 10 Hf (8 at 3.22 and 2 at 3.71 Å). Hf2 has 6 Ge (2 at 2.73 and 4 at 2.84 Å) and 11 Hf at 3.22 to 3.73 Å. Ge has 1 Ge at 2.63 Å and 8 Hf (2 at 2.73, 2 at 2.78 and 4 at 2.84 Å).", "Formation energy: −0.821 eV per atom, from hcp Hf (space group P6_3/mmc) and Ge (space group Fd-3m).", "Magnetism: no moments. No lower state with moments came from a search in r²SCAN.", "r²SCAN had relaxed the crystal to 18.75 Å³ per atom.", "Band gap (r²SCAN0): none, so it is a metal."]}, "run_times": {"this_calculation": ["r²SCAN single point, 10 runs (10 atoms): from 5 s (64 k-points) to 18 s (180 k-points, spin-polarised, light settings) on 4 vCPUs (AMD EPYC), summing to 2.0 min.", "r²SCAN single point, 4 runs (spin-polarised, light settings): from 10 s (10 atoms, 180 k-points) to 20 s (20 atoms, 96 k-points) on 16 vCPUs (AMD EPYC), summing to 67 s.", "r²SCAN relaxation, 2 runs (10 atoms, 192 k-points, spin-polarised, 5 steps): 16 s each on 16 vCPUs (AMD EPYC).", "r²SCAN0 relaxation (10 atoms, 64 k-points, 4 steps): 5.8 min on 16 vCPUs (Intel Xeon).", "Together these used 2.1 vCPU-hours."]}}